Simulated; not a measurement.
{"formula": "CaZn5", "space_group": "P6/mmm", "property": "Raman spectrum", "method": {"name": "harmonic modes at Γ, from force constants by perturbation theory in r²SCAN", "program": "The DFT code, with our own scripts for the modes and their symmetries", "known_error": "In our tests on 8 metals, half of 23 measured Raman lines were met within 2.1%, but three were 13 to 15% off."}, "notes": ["The lines' areas aren't calculated.", "The k-points can move a metal's low modes far: in our tests a denser mesh raised one by half in one metal, and made a large imaginary one real in another."], "caution": "Some of these results are doubtful; see the notes after them.", "values": {"lines_allowed_by_symmetry": 1, "strongest_line_cm-1": 129, "strongest_line_percent_of_area": null, "strongest_line_efficiency_1e-9_per_cm_per_sr": null, "total_efficiency_1e-9_per_cm_per_sr": null, "lines": [{"frequency_cm-1": 129, "symmetry": "E2g", "kinetic_energy_and_motion": "Zn 100%"}], "optical_modes_by_where_symmetry_allows_them": {"Raman": "E2g", "infrared": "2A2u + 3E1u", "neither Raman nor infrared": "B1g + B1u + B2u + E2u"}}, "structure": {"cell": {"a": 5.317, "c": 4.169}, "sites": [["Ca", "1a", 0, 0, 0], ["Zn", "2c", "1/3", "2/3", 0], ["Zn", "3g", 0.5, 0, 0.5]], "relaxed_in": "r²SCAN", "starting_structure": "a calculated one from the Materials Project"}, "ground_state": {"method": "r²SCAN", "program": "dft", "energy_above_hull_meV_per_atom": 0, "magnetic_order": "none"}, "notes_on_the_results": {"notes": ["In r²SCAN the crystal has no gap, so any laser would be in resonance.", "A separate calculation of its harmonic spectrum, by frozen waves, found no imaginary mode at its own wavevectors."]}, "run_times": {"this_property": ["r²SCAN DFPT Γ-point phonons with their ground state (6 atoms, 1,200 k-points): 4.6 min on 16 vCPUs (AMD EPYC)."]}}